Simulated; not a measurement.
{"step": "As–H → bare As + H in a nearby bond, in a cell of charge +1", "site": "a dangling bond on As, backed by two Ga and one As", "place": "1.6 Å into the GaAs from interface 2, the lower As-terminated (001) face of GaAs under Al₂O₃", "stack": "Al₂O₃ on As-terminated GaAs(001)", "series": ["H that leaves one passivated site, to end in a nearby bond (at H108, a dangling bond on As, backed by two Ga and one As) in a stack of Al₂O₃ on As-terminated GaAs(001), by the charge", "the step X–H → bare X + H in a nearby bond, in a cell of charge +1 (X is the site's own atom), at the dangling bonds in a stack of Al₂O₃ on As-terminated GaAs(001)"], "model": "The clean cell has 242 atoms and is 11.3 × 11.3 Å in the plane. It repeats 19 Å of GaAs and 12 Å of amorphous Al₂O₃, with no vacuum. The cell is a periodic stack of 19 Å of GaAs(001), at its own r²SCAN lattice in the plane, and 12 Å of amorphous Al₂O₃, of about 3.1 g/cm³. The channel's two faces have 12 As–Al and 4 As–H bonds, and 4 As–As between their own atoms. The film has just enough oxygen to close every shell. The learned potentials NEP89 and PET-MAD melted the film and cooled it over about 110 ps, with restraints that kept the faces' chosen bonds, the layers and a small dipole, and kept it from crystallising. It was chosen from several such quenches for a clean gap and a weak field in the channel, in r²SCAN. r²SCAN made and undid 24 defects in it, to let it settle, and relaxed its atoms and its period. A real interface has many local structures, and this is only one model. Its faces' As was allowed to bond to the film's metal but not to O, which sets a large dipole. Eight As atoms there are threefold. In HSE06 the film's bands, and probably its defects' levels with them, lie 1.0 eV lower against the channel than on a cation-terminated (001) face, and the barrier for electrons is 0.4 eV in place of 1.4. Measured barriers are nearer the latter.", "method": "Plane-wave PAW DFT in our DFT code, with waves that fade out about a cutoff of 510 eV and end at 561, the one k-point (¼, ¼, ¼) and 0.01 eV of Gaussian smearing. A model of springs sketched routes for this step, with its possible partners and the sides from which they meet. A learned potential followed those, and proposed 4 routes. The meta-GGA r²SCAN took a single point at each one's top, and relaxed the ends of each, with all atoms free in a fixed lattice. It ran a climbing-image nudged elastic band of five inner images on 3 of them, and the one with about the lowest top is given, with a preference for the named bonds and for low ends. The screened hybrid HSE06 then relaxed that route's ends and band again. The values in the double range-separated hybrid HISS are single points on HSE06's structures. A charge's periodic images are removed by this study's own solution of Komsa and Pasquarello's model for layered dielectrics. A band edge is the bulk's in the same functional, lined up by the potential in its layer. Every functional's start, top and end were solved with a search for lower electronic states. This is one step at one site of one model, and another mechanism can be lower. The energies have no vibrations, tunnelling or temperature.", "known_errors": "Against 10 measured activation energies of H₂'s reaction with dangling bonds and of the H's loss, with zero-point terms, HSE06 was 0.35 eV off on average (16% of their size). That missed our marks, but beat predicting no change between like cases. The others' mean misses were: HISS 0.36 eV (17%), r²SCAN 0.39 eV (18%). At the Si and Ge of a channel, its barriers counted from H₂ in the gas were on average 0.33 eV too low (21%), and its energies to free an H atom 0.48 eV too high (18%). Some of the measured barriers count from H₂ dissolved in the oxide, which could move that first error by 0.1 eV (6%) either way. Those are all in Si, SiGe, SiC or SiO₂, and no other material's, passivant's or step's energy was checked. This stack's HSE06 barrier for holes from GaAs into amorphous Al₂O₃, as a mean over its interfaces, is 1.01 eV (36%) over the median of 3 laboratories' measurements, which span 0.7 eV. This stack's HSE06 barrier for electrons from the valence edge of GaAs into amorphous Al₂O₃, as a mean over its interfaces, is 1.87 eV (54%) under the median of 2 laboratories' measurements. In 162 cases drawn at random, a wider search from another seed found a top over 0.1 eV lower in r²SCAN for 11, by up to 1.05 eV (65% of its barrier). In 124 cases, VASP's r²SCAN barrier on the same structures differed by 0.01 eV on average (0.9%).", "notes": ["In HSE06 and r²SCAN H243 ends on As2 alone, and not midway in a bond.", "In HSE06, HISS and r²SCAN the start has spin or a change of bonds elsewhere in the stack. Its energy then depends on this thin cell, so no barrier or reaction energy uses it.", "In HSE06, HISS and r²SCAN the top has spin or a change of bonds elsewhere in the stack. Its energy then depends on this thin cell, so no barrier or reaction energy uses it.", "In HSE06, HISS and r²SCAN the end has spin or a change of bonds elsewhere in the stack. Its energy then depends on this thin cell, so no barrier or reaction energy uses it."], "conventions": "The reaction energy is the end's less the start's. Each is this route's own local minimum, with the reactants or the products side by side, and their lowest form can lie well under it. Atoms keep their numbers in the clean stack, but for added ones and the site's own H, which follow those, and z runs across the layers. Each near atom is given in one periodic image, so a bond may cross the cell's edge. An IAO charge is an atom's charge in our DFT code's intrinsic atomic orbitals. This thin cell's gap is wider than the bulk's, so it can hold a carrier on atoms that it would leave in a thick layer.", "bonds_in_HSE06": {"broken": ["As5–H243"], "formed": ["As2–H243"]}, "paths": {"HSE06": {"distance_along_it_angstrom": [0.0, 1.34, 2.67, 3.85, 5.09, 6.28, 7.43], "uncorrected_energy_eV": [0.0, 0.57, 0.44, 1.29, 0.07, -0.17, -0.45], "lengths_angstrom": {"As2–Ga13": [2.44, 2.45, 2.42, 2.64, 3.27, 2.87, 2.6], "As2–H243": [4.41, 3.64, 3.23, 2.12, 1.55, 1.53, 1.52], "As5–H243": [1.51, 1.52, 1.54, 1.99, 3.18, 3.94, 4.76], "Ga13–H243": [3.38, 2.79, 2.04, 1.78, 2.14, 2.48, 3.02]}}, "r²SCAN": {"distance_along_it_angstrom": [0.0, 1.18, 2.48, 3.84, 4.92, 6.11, 7.3], "uncorrected_energy_eV": [0.0, 0.48, 0.42, 1.22, 0.13, -0.14, -0.42], "lengths_angstrom": {"As2–Ga13": [2.44, 2.47, 2.41, 2.64, 3.19, 2.89, 2.6], "As2–H243": [4.42, 3.6, 3.36, 2.14, 1.56, 1.53, 1.52], "As5–H243": [1.52, 1.51, 1.54, 2.01, 3.04, 3.84, 4.72], "Ga13–H243": [3.39, 2.73, 2.02, 1.76, 2.08, 2.4, 3.0]}}}, "hydrogen's_vibrations_in_r²SCAN": {"moving_atoms_with_all_others_held": ["H243"], "harmonic_modes_per_cm": {"start": [476, 607, 2156], "top": ["981i", 597, 1181], "end": [574, 673, 2128]}, "zero_point_energy_to_add_eV": {"barrier": {"H": -0.091, "D": -0.064}, "reverse_barrier": {"H": -0.099, "D": -0.07}, "reaction_energy": {"H": 0.008, "D": 0.006}}}, "electrons_in_HSE06": {"gap of GaAs, eV": 1.25, "start": {"iao_charges": {"H243": -0.04, "As5": 0.17, "As2": -0.38, "Ga13": 0.09}, "hirshfeld_spins": {"As3": 0.57, "As6": 0.18}}, "top": {"iao_charges": {"H243": 0.08, "As5": -0.09, "As2": -0.34, "Ga13": 0.13}, "hirshfeld_spins": {"As3": 0.57, "As6": 0.18}}, "end": {"iao_charges": {"H243": 0.02, "As5": -0.12, "As2": -0.15, "Ga13": 0.11}, "hirshfeld_spins": {"As3": 0.58, "As6": 0.17}}}, "ends_in_HSE06": {"start": [{"atom": "H243", "bonds_angstrom": {"As5": 1.515}}, {"atom": "As5", "bonds_angstrom": {"H243": 1.515, "As4": 2.446, "Ga14": 2.529, "Ga13": 2.552}, "bond_angles_degrees": [100.1, 106.2, 107.0, 108.2, 109.9, 123.1]}, {"atom": "As2", "bonds_angstrom": {"Ga12": 2.439, "Al154": 2.441, "Ga13": 2.445}, "bond_angles_degrees": [98.8, 100.0, 124.9]}, {"atom": "Ga13", "bonds_angstrom": {"As2": 2.445, "As18": 2.481, "As21": 2.482, "As5": 2.552}, "bond_angles_degrees": [85.9, 104.2, 105.6, 109.5, 115.3, 128.0]}], "end": [{"atom": "H243", "bonds_angstrom": {"As2": 1.517}}, {"atom": "As5", "bonds_angstrom": {"As4": 2.47, "Ga13": 2.487, "Ga14": 2.49}, "bond_angles_degrees": [98.4, 102.3, 102.7]}, {"atom": "As2", "bonds_angstrom": {"H243": 1.517, "Ga12": 2.46, "Al154": 2.476, "Ga13": 2.598}, "bond_angles_degrees": [87.3, 90.4, 93.5, 107.1, 114.1, 138.8]}, {"atom": "Ga13", "bonds_angstrom": {"As18": 2.441, "As21": 2.477, "As5": 2.487, "As2": 2.598}, "bond_angles_degrees": [98.1, 102.4, 109.1, 112.3, 115.9, 119.2]}]}, "near_atoms_in_HSE06_angstrom": {"start": {"H243": [1.47, -1.47, -0.77], "Ga13": [-0.1, 0.48, 1.5], "As5": [1.09, -1.63, 0.68], "As2": [-1.84, 1.34, 0.02], "O130": [0.91, 0.06, -2.64], "Al209": [-0.89, -0.47, -2.9], "As4": [-0.61, -3.38, 0.5], "O235": [-0.2, -2.11, -2.63], "As18": [-1.32, -1.03, 3.05], "Al154": [-1.43, 2.62, -2.02], "Al179": [1.6, -1.75, -3.0], "O143": [0.34, 2.99, -2.23], "As21": [1.61, 1.76, 2.77], "O148": [-1.56, 1.28, -3.22], "O158": [-2.68, -0.97, -2.55], "Al224": [-0.6, -3.66, -1.9], "Ga14": [3.11, -2.61, 1.84], "Ga12": [-2.72, 3.1, 1.46], "O240": [3.46, -1.84, -2.51], "Ga16": [3.05, 3.21, 1.31], "O198": [1.78, -3.67, -2.42], "Al185": [0.77, 4.71, -1.89], "Al211": [3.47, -3.47, -1.69], "As23": [1.69, -3.99, 3.23], "O196": [-4.27, 2.03, -2.53], "As20": [-1.21, 4.55, 2.83], "Ga15": [0.43, -5.34, 1.66], "As7": [2.08, 5.15, 0.08]}, "top, those over 0.1 Å from the start": {"H243": [0.0, 0.0, 0.0], "Ga13": [0.08, 0.35, 1.74], "As5": [1.17, -1.6, 0.23], "As2": [-1.74, 1.22, 0.03], "Al179": [1.56, -1.74, -2.9], "As21": [1.69, 1.81, 2.81], "Ga14": [3.03, -2.45, 1.78]}, "end, those over 0.1 Å from the start": {"H243": [-0.06, 2.91, 0.35], "Ga13": [0.19, 0.15, 1.56], "As5": [1.23, -1.67, 0.22], "As2": [-1.19, 1.9, 0.22], "Al154": [-1.44, 2.67, -2.12], "Al179": [1.56, -1.73, -2.87], "O143": [0.32, 3.02, -2.34], "Ga14": [3.0, -2.51, 1.76], "Ga12": [-2.74, 3.22, 1.59], "As20": [-1.18, 4.62, 2.91]}}, "other_routes_in_r²SCAN": ["Its top lies 0.02 eV under the given one's.", "Its top lies 0.03 eV over the given one's."], "run_times": ["r²SCAN relaxation in our DFT code (242 atoms): 146 s on 16 vCPUs (AMD EPYC).", "r²SCAN single point with a search for lower states in our DFT code, 4 runs (242 atoms): 100 to 542 s each on 32 vCPUs (AMD EPYC, Intel Xeon).", "sketches of the reaction's routes from a model of springs: 4 s on 2 vCPUs (AMD EPYC).", "searches for saddles and their ends with a learned potential, and not DFT (242 atoms): 33 s on one shared H100.", "r²SCAN single point in our DFT code, 4 runs (242 atoms): 184 to 251 s each on 16 vCPUs (Intel Xeon, Intel Xeon 6975P-C).", "r²SCAN relaxation of a reaction's end in our DFT code, 8 runs (242 atoms): 305 to 755 s each on 16 vCPUs (AMD EPYC, Intel Xeon).", "r²SCAN elastic band in our DFT code, 3 runs (242 atoms): 1,087 to 2,701 s each on 32 vCPUs (AMD EPYC).", "HSE06 relaxation in our DFT code (242 atoms): 32 s on one H200.", "HSE06 single point with a search for lower states in our DFT code (242 atoms): 48 s on one H200.", "HSE06 relaxation of a reaction's end in our DFT code, 2 runs (242 atoms): 27 to 28 s each on one H100.", "HSE06 elastic band in our DFT code (242 atoms): 249 s on one H100.", "HSE06 single point with a search for lower states in our DFT code, 3 runs (242 atoms): 51 to 52 s each on one H100.", "HISS single point with a search for lower states in our DFT code, 3 runs (242 atoms): 63 s each on one H100.", "HISS single point with a search for lower states in our DFT code (242 atoms): 74 s on one H200.", "r²SCAN displacements of hydrogen in our DFT code, 3 runs (242 atoms): 525 to 862 s each on 16 vCPUs (AMD EPYC, AMD EPYC 9755)."]}